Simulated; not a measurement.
{"formula": "Li2CuP", "space_group": "P6_3/mmc", "property": "band gap", "method": {"name": "HSE06, without phonons or spin–orbit coupling", "program": "dft", "known_error": "In our tests HSE06 closed several narrow gaps, of up to 0.3 eV, and an optical one of 0.75 eV. A zero can also be false where the real crystal has a lower symmetry."}, "caution": "The crystal's structure or ground state is in some doubt; see the notes after the results.", "structure": {"cell": {"a": 3.995, "c": 7.738}, "sites": [["Li", "4f", "1/3", "2/3", 0.585], ["Cu", "2b", 0, 0, 0.25], ["P", "2c", "1/3", "2/3", 0.25]], "relaxed_in": "r²SCAN", "starting_structure": "a measured one from the Crystallography Open Database"}, "values": {"band_gap_eV": 0.0}, "ground_state": {"method": "r²SCAN", "program": "dft", "energy_above_hull_meV_per_atom": 0, "band_gap_eV": 0.0, "magnetic_order": "none"}, "notes_on_the_results": {"notes": ["The remaining notes are on the crystal's structure and ground state.", "Learned potentials relaxed some other structures of this formula and put them higher, and DFT didn't calculate them, so one may still be lower."]}, "run_times": {"this_property": ["HSE06 single point with band energies (8 atoms, 196 k-points, bands at 1 k-point): 22 s on 16 vCPUs (AMD EPYC)."]}}